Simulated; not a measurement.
{"step": "Mo(N(CH3)2)* → Mo* + N(CH3)2*", "face": "Mo₅Si₃(110)", "about": "Part of a network of reactions for the thermal atomic layer deposition of Mo5Si3 on itself. The slab was cut from the crystal at rev-vdW-DF2's lattice (a = 9.661, c = 4.905 Å), and is 6.8 Å thick, with its lowest 39% of atoms held and Si outermost. In rev-vdW-DF2 it had the lowest surface energy of 18 endings of 3 low-index faces that aren't polar, each in its smallest cell, at chemical potentials midway between those of the film's equilibria with its two neighbouring solids. In rev-vdW-DF2's tests of this slab with Cl, CO and an adatom, a finer k-mesh than the energies' moved an energy of adsorption by up to 0.01 eV (0.7%), a wider cell (where the site was the same) by 0.010 eV (0.5%), and more held layers by 0.11 eV (5.8%), where the percentages are of those energies' mean size.", "method": "Plane-wave PAW DFT in our DFT code. rev-vdW-DF2 made the structures and vibrations, from starts that learned potentials proposed, and r²SCAN+rVV10, optB88-vdW and RPBE are single points on those structures. optB88-vdW is close kin to rev-vdW-DF2, so their agreement shows little, and RPBE has no dispersion, so it binds large fragments too weakly. A star marks what is adsorbed. Each fragment is alone in its cell on a clean face, where a film that grows is crowded and rough. Energies are electronic, with no zero-point energy unless they say so. The slab is Mo30Si24, with its lowest 21 atoms held, in a cell of 1.01 nm² by 25 Å, with a dipole correction. Its k-mesh is 2×2 shifted for structures and 3×3 for energies, which are extrapolated from a Gaussian smearing of 0.2 eV. Each energy had a search for lower electronic states. rev-vdW-DF2's also tested for a magnet, and the other methods have spin only where it found one. Wavenumbers are with the slab held still, so by the reduced mass the stretch of a bond to one of its atoms is too low, by up to about half where that atom is much the lighter. Reactants and products are each at their lowest found, and apart, from runs that aren't among those timed here. Atoms count as bonded within 1.22 times the sum of their covalent radii plus 0.1 Å, and hollows of different stacking aren't told apart.", "search": "The learned potential PET-MAD began 18 scans and 40 guesses with the bonds half made, and refined the lowest, which it also tried at 24 other places. Another learned potential climbed from 32 copies of the lowest tops. DFT tried 2 of the lowest paths, and a lower one may exist. Moves between sites and conformers are taken to be faster than the step. One calculator jumped between all these structures, which is the likely cause of any warning on its trajectory's energy.", "known_errors": ["Against 15 barriers of small molecules on Ru, Rh, Ir and NiAl, derived from measurements (three are those of functionals that match molecular beams, one of them RPBE), the mean absolute error was 0.41 eV (46% of the mean size) in rev-vdW-DF2, 0.50 (55%) in r²SCAN+rVV10, 0.35 (39%) in optB88-vdW and 0.16 (18%) in RPBE. On average rev-vdW-DF2 put the 7 from the gas 0.56 eV (77%) too low, the 5 splittings on the surface 0.29 eV (31%) too low and the 3 recombinations 0.28 eV (22%) too high. In rev-vdW-DF2, 29 differences between them of over 0.2 eV (0.87 on average) were 58% off, and 86% had the right sign. So rev-vdW-DF2 missed our pass mark (0.2 eV and 25%, with differences under 50% off and 85% right in sign). RPBE met it. Trends between faces are barely tested. No measured case had a halogen, a precursor or a large ligand, or was on Mo or a silicide.", "In all 26 whole reactions that were checked against tabulated enthalpies (of metal halides, carbonyls and RuO₄), all four methods put the way from the gaseous precursor to the film too far uphill, by a mean 1.6 to 1.9 eV a molecule (47% to 57% of the mean size). Their spread doesn't show this error, and how it's shared among the steps is unknown.", "A random 162 steps were searched again on PET-MAD alone, about three times as hard and from another seed. In rev-vdW-DF2 its top was over 0.1 eV lower (about 14% of a typical barrier) in 24, and that much higher in 11. Only 10 of the lower ones were converged saddles that lead to the products, and those were at most 0.5 eV lower.", "As a test of the program alone, VASP made r²SCAN+rVV10 single points on the same structures for 1099 steps of smaller fragments without spin. Its barriers differed from our DFT code's by a mean 0.004 eV (0.6% of their mean size), and by at most 0.03."], "outcome": "The top is a saddle that was converged on DFT's forces, with a negative curvature along its mode. DFT relaxations from its two sides gave the structures before and after it. Those could stop at 0.05 eV/Å, so either may be a shelf and no true minimum.", "top_above_the_reactants_eV": {"rev-vdW-DF2": 1.36, "r²SCAN+rVV10": 1.45, "optB88-vdW": 1.36, "RPBE": 1.55, "range": "0.19 eV, 13% of their mean size (0.09 eV without RPBE)"}, "reaction_energy_eV": {"rev-vdW-DF2": 0.37, "r²SCAN+rVV10": 0.41, "optB88-vdW": 0.38, "RPBE": 0.8, "range": "0.43 eV, 88% of their mean size (0.04 eV without RPBE)", "signs": "agree"}, "rates": {"about": "By transition-state theory, at kT/h over the highest in free energy of the top and the two sides, with no tunnelling, diffusion or count of equivalent paths. Where two fragments meet, a constant is per site, and is to be multiplied by both coverages. The adsorbate's atoms vibrate harmonically on a rigid slab, with imaginary modes and those under 50 cm⁻¹ raised to that, which understates the entropy of what is loosely bound.", "°C": [200, 300, 400], "forward": {"rev-vdW-DF2_zero_point_change_to_the_top_eV": -0.01, "rev-vdW-DF2_prefactor_over_the_top_at_300_°C_per_s": "2.3e+12", "log10_rate_constant_per_s": {"rev-vdW-DF2": [-2.1, 0.5, 2.2], "r²SCAN+rVV10": [-3.0, -0.3, 1.6], "optB88-vdW": [-2.1, 0.5, 2.2], "RPBE": [-4.0, -1.2, 0.8], "range": [1.9, 1.7, 1.4], "range_without_RPBE": [0.9, 0.8, 0.6]}}, "backward": {"rev-vdW-DF2_zero_point_change_to_the_top_eV": -0.03, "rev-vdW-DF2_prefactor_over_the_top_at_300_°C_per_s": "5.6e+13", "log10_rate_constant_per_s": {"rev-vdW-DF2": [3.5, 5.3, 6.6], "r²SCAN+rVV10": [3.0, 4.9, 6.3], "optB88-vdW": [3.6, 5.4, 6.7], "RPBE": [6.1, 7.5, 8.5], "range": [3.1, 2.6, 2.2], "range_without_RPBE": [0.6, 0.5, 0.4]}}}, "in_rev-vdW-DF2": {"apart": {"Mo(N(CH3)2)*": "Mo to 3 Mo and 3 Si", "Mo*": "Mo to 3 Mo and 3 Si", "N(CH3)2*": "N to 2 Mo"}, "along_the_path": {"before": {"eV_against_the_top_on_the_structures_mesh": -0.48, "parting_Mo1–N6_Å": 2.26, "bonded": "Mo to 3 Mo and 3 Si; N to 1 Si"}, "top": {"eV_against_the_top_on_the_structures_mesh": 0.0, "parting_Mo1–N6_Å": 3.36, "bonded": "Mo to 3 Mo and 3 Si; N to 1 Si"}, "after": {"eV_against_the_top_on_the_structures_mesh": -0.41, "parting_Mo1–N6_Å": 3.89, "bonded": "Mo to 3 Mo and 3 Si; N to 2 Si"}}, "at_the_top": {"bonds_to_the_slab_Å": {"Mo1–Si(s)": [2.37, 2.42, 2.65], "Mo1–Mo(s)": [2.49, 2.98, 3.37], "N6–Si(s)": [1.78]}, "own_bonds_Å": {"C2–N6": 1.45, "N6–C7": 1.46}, "bader_charge_e": -0.67, "bader_charges_e": {"Mo1": 0.02, "C2": 0.33, "N6": -1.38, "C7": 0.33}, "work_function_eV": {"clean": 4.92, "with_it": 4.05}, "d_band_centre_of_the_bonded_atoms_when_clean_eV": -0.35, "largest_move_of_a_slab_atom_Å": 0.23, "wavenumbers_cm-1": "75i 50 77 80 108 185 191 197 269 279 286 504 932 1038 1065 1109 1151 1232 1383 1404 1411 1424 1432 1457 2867 2871 2909 2919 2975 2980", "structure_Å": "Mo1 0.00 0.00 0.70; C2 1.15 3.90 2.50; H3 1.91 4.17 1.75; H4 0.76 4.83 2.94; H5 1.65 3.32 3.30; N6 0.08 3.14 1.88; C7 -0.92 2.70 2.84; H8 -1.36 3.56 3.38; H9 -1.74 2.16 2.33; H10 -0.47 2.03 3.60; Mo(s) 0.37 1.07 -2.06; Si(s) -1.46 -0.72 -1.03; Mo(s) -2.20 1.92 -0.99; Mo(s) 1.36 -1.35 -0.89; Si(s) 2.06 1.10 0.06; Si(s) 0.13 2.60 0.19"}}, "run_times": ["a search for a fragment's poses with the learned potential PET-MAD (64 atoms): 627 s on 16 vCPUs (Intel Xeon).", "a search for a step's saddles with the learned potential PET-MAD (64 atoms): 1,301 s on 16 vCPUs (AMD EPYC).", "rev-vdW-DF2 search for a saddle and its ends in our DFT code, with the learned potential PET-MAD choosing the steps, 2 runs (64 atoms): 528 to 957 s each on 16 vCPUs (AMD EPYC, Intel Xeon).", "rev-vdW-DF2 relaxation of a slab in our DFT code (54 atoms): 20 s on 16 vCPUs (AMD EPYC).", "rev-vdW-DF2 single point on a slab in our DFT code, with a search for lower electronic states, 3 runs (54 to 64 atoms): 17 to 242 s each on 16 vCPUs (AMD EPYC, Intel Xeon).", "r²SCAN+rVV10 single point on a slab in our DFT code, with a search for lower electronic states, 2 runs (54 to 64 atoms): 51 to 227 s each on 16 vCPUs (AMD EPYC, Intel Xeon).", "optB88-vdW single point on a slab in our DFT code, with a search for lower electronic states, 2 runs (54 to 64 atoms): 41 to 89 s each on 16 vCPUs (Intel Xeon).", "RPBE single point on a slab in our DFT code, with a search for lower electronic states, 2 runs (54 to 64 atoms): 23 to 41 s each on 16 vCPUs (AMD EPYC, Intel Xeon).", "searches for saddles and their ends with a learned potential, and not DFT (64 atoms): 10 s on one shared H100.", "rev-vdW-DF2 force constants of an adsorbate by finite differences in our DFT code, 2 runs (64 atoms): 280 to 296 s each on 16 vCPUs (AMD EPYC)."]}